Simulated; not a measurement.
{"title": "Co-reactant's ligand exchange, on α-cristobalite SiO₂(101) with 4.9 single silanols per nm²: first Mg(EtCp)₂ binds at O–H and loses EtCp as EtCpH; and in this step H₂O replaces the grafted group's EtCp with OH, releasing EtCpH", "sort": "co-reactant's ligand exchange", "process": "Steps of this sort occur in a co-reactant's half-cycle of atomic layer deposition. These molecules and this surface are one of many combinations that were calculated for comparison, and need not be a working process.", "equation": "O–Mg(EtCp)* + H₂O → O–Mg(OH)* + EtCpH", "notation": "A star marks what is bound to the surface. The atoms before a grafted atom count the surface's hydrogens that its ligands have taken, and it may be bonded to more. EtCp is ethylcyclopentadienyl.", "surface": "α-cristobalite SiO₂(101) with 4.9 single silanols per nm², carrying the product of O–H* + Mg(EtCp)₂ → O–Mg(EtCp)* + EtCpH. Its Mg atom is bonded to one O and one OH of the face's own", "molecules": ["Mg(EtCp)₂, bis(ethylcyclopentadienyl)magnesium", "H₂O, water", "EtCpH, 1-ethylcyclopentadiene"], "series": [{"series": "on several surfaces: first Mg(EtCp)₂ binds at X–H and loses EtCp as EtCpH; and in this step H₂O replaces the grafted group's EtCp with OH, releasing EtCpH", "what_changes": "the surface", "here": "α-cristobalite SiO₂(101) with 4.9 single silanols per nm²"}, {"series": "on α-cristobalite SiO₂(101) with 4.9 single silanols per nm²: first M(EtCp)₂ binds at O–H and loses EtCp as EtCpH; and in this step H₂O replaces the grafted group's EtCp with OH, releasing EtCpH", "what_changes": "the central atom M", "here": "Mg"}, {"series": "on α-cristobalite SiO₂(101) with 4.9 single silanols per nm²: first MgL₂ binds at O–H and loses L as HL; and in this step H₂O replaces the grafted group's L with OH, releasing HL", "what_changes": "the ligand L", "here": "EtCp"}, {"series": "on α-cristobalite SiO₂(101) with 4.9 single silanols per nm²: first Mg(EtCp)₂ binds at O–H and loses EtCp as EtCpH; and in this step HY replaces the grafted group's EtCp with Y, releasing EtCpH", "what_changes": "the molecule HY", "here": "H₂O"}, {"series": "on α-cristobalite SiO₂(101) with 4.9 single silanols per nm²: first Mg(EtCp)₂ binds at O–H and loses EtCp as EtCpH; and in this step H₂O replaces the grafted group's EtCp with OH, releasing EtCpH, with or without a helper, whose own adsorption counts in energies from the gas", "what_changes": "the helping molecule", "here": "none"}], "method": {"slab": "The slab was cut from the bulk crystal, with two sheets of tetrahedra. Its lowest layers are held at the bulk's places, and their cut bonds are capped with H. Its top was annealed with the learned potential PET-MAD-S 1.6, and r²SCAN+rVV10 then chose among several forms. The cell has r²SCAN+rVV10's own lattice constants. For this record DFT relaxed all but the 40 held atoms of the slab's 128 (MgSi₃₂C₇H₂₄O₆₄), in a periodic cell of 12.86 by 12.86 Å at 99° (1.63 nm²) that is 25 Å high. Any DFT that went into making the slab beforehand, as for its lattice constants, was done in our DFT code, another plane-wave PAW code.", "dft": "Plane-wave PAW DFT in VASP 6.6.1, with a cutoff of 500 eV, the Γ point alone, Gaussian smearing of 0.01 eV and a dipole correction. Each gas is one molecule in a box, at the same cutoff. The PAW datasets are VASP's C_GW_new, H_GW, Mg, O_GW_new and Si, whose projectors are applied in real space on slabs. Structures were converged on r²SCAN+rVV10's own forces, to 0.03 eV/Å unless a doubt says otherwise, by our optimiser, in which a learned potential only chooses the next point. Each energy is then a single point from a fresh start, with its total moment held at a whole number. Where a closed shell on a slab had orbitals that polarise easily, or a narrow gap, a start with opposed moments was tried too, and a triplet if that won, if the gap was narrow or, in r²SCAN+rVV10, if one atom had filled and empty levels close together. A molecule with a small gap was tried at other total moments. Other methods began from r²SCAN+rVV10's moments, and on a slab kept an open shell's total. The lowest state is given, and that search can miss a lower one. The values in HSE06-D3(BJ), rev-vdW-DF2 and RPBE are such single points on r²SCAN+rVV10's structures, and not those methods' own minima or saddles. RPBE has no dispersion term, so can put a state that dispersion binds, as it does a large adsorbed molecule, far too high. Short launches in RPBE start each run, seed its spins, and print the charges of r²SCAN+rVV10's orbitals, which they then hold still. Their energies and forces, of which VASP can warn, aren't used.", "search": "Paths were searched with the potential PET-MAD (PET-MAD-S 1.6, learned from r²SCAN without spin), with D3(BJ) added. From 5 choices of reacting atoms it relaxed 210 poses with the bonds half made, tried to climb from 30 of them to saddles, and drove the bonds from 20 other starts, and found 32 paths, repeats included. The choices were of these sorts: at the grafted Mg, with the molecule's hydrogen going straight to the EtCp; at the grafted Mg, with the molecule's proton passed on by an OH bonded to one Mg and one Si; at the grafted Mg, with the molecule's proton passed on by an OH bonded to one Si. A second learned potential made 142 further searches for saddles and relaxed 200 poses of the adsorbed gas. 8 of the lowest paths were then tried in DFT. The record gives one that runs downhill from the gas if there is one, and otherwise the lowest, preferring those without side reactions. Each saddle has a negative curvature in DFT, and was followed down on both sides. A lower path, or another reaction altogether, may exist. Any barrier between the gas and the path's start wasn't searched for in DFT.", "clusters": "A value “on a cluster” is the slab's in HSE06-D3(BJ), plus the named method's less HSE06-D3(BJ)'s on C7H18MgO4Si2, which is cut from each structure around the reacting atoms, with H on its 6 cut bonds. A gas is its own cluster. Those runs are PySCF's, all-electron and scalar-relativistic (X2C), with density fitting and no counterpoise correction. The functionals are in x2c-TZVPPall with added diffuse functions, and the VV10 and rVV10 terms are evaluated on densities that were converged without them. Whatever the cluster leaves out, such as most of a molecule's binding by dispersion, stays the hybrid's. As a test of the cut, the change from r²SCAN+rVV10 to HSE06-D3(BJ) in the barrier differs by 0.01 eV between cluster and slab, or 2% of that value. In six other cases, ωB97M-V's values on a cluster lay a mean 0.07 eV (6%) from its values on the whole slab in our DFT code, mostly binding more, and 0.19 eV (25%) for one adsorption.", "zero_point_terms": "They are harmonic, from the vibrations of 19 atoms at and around the reacting bonds, with all the others held. Each is for r²SCAN+rVV10's own states, and needn't suit a method whose value is between others. None is given for a value whose free molecule isn't wholly among those atoms. DFT's are from central differences of 0.03 Å, which soften the turning of an X–H, so that a free H₂'s or HF's reads up to about 200i cm⁻¹. "}, "known_errors": ["This sort of step missed our check against measurements. Against 4 measured apparent activation energies, of silanes with silica's OH and of water with Al–CH₃, with zero-point terms added, r²SCAN+rVV10 was off by 0.27 eV on average (31% of their mean size), and too low in 2. On the same structures the error was 0.26 eV (30%) in HSE06-D3(BJ), 0.28 eV (33%) in rev-vdW-DF2, 0.48 eV (56%) in RPBE. Of 5 differences over 0.3 eV between those cases, r²SCAN+rVV10 had the right sign in 3, and was off by 0.45 eV (55%) on average. One reference was measured in supercritical CO₂, and one is our slope through two measured rates. No barrier of a metal precursor, or on a nitride, was checked. As a rough test of energies, one molecule's ligand exchanges in r²SCAN+rVV10 released this share of a whole cycle's measured heat, which includes the film's condensation: 72% for Al₂O₃. These checks, and any counts of repeated searches, are from calculations in our DFT code, another code. On our DFT code's structures for 81 cases, VASP's barriers and energies differed from that code's by a mean 0.016 eV in r²SCAN+rVV10 (1.4% of their mean size), by 0.009 eV or less in HSE06-D3(BJ) and RPBE (under 1%), and by 0.031 eV in rev-vdW-DF2 (3%). In the 38 quickest of 64 cases that were repeated whole, r²SCAN+rVV10's values differed by a median 0.013 eV (1%). But three of those searches ended with another path or site, and had values up to fourfold, or 1.5 eV, apart.", "In 97 random steps of this kind, searched with one potential, a second search with twice the tries found a path more than 0.1 eV lower, or one with no barrier, in 16, where barriers averaged 0.9 eV. Three slower ones hadn't ended, and neither search can find a mechanism that wasn't among its routes.", "In our DFT code, a finer k-mesh moved barriers and reaction energies by under 0.01 eV on average (under 1%), and by 0.17 eV at most.", "Energies are electronic ones, extrapolated to no smearing, with no zero-point, thermal or entropy terms and no spin–orbit coupling. They hold for this slab and coverage, and the slab's size wasn't varied for this case."], "reacting_bonds": {"site_and_mechanism": "at the grafted Mg, with the molecule's proton passed on by an OH bonded to one Mg and one Si", "bonds_to_form": ["Mg112–O129", "H130–O104", "H108–C113"], "bonds_to_break": ["O129–H130", "O104–H108"], "bonds_free_to_break_or_stay": ["Mg112–C113", "Mg112–C114", "Mg112–C117", "Mg112–C118", "Mg112–C119"]}, "outcome": "Two saddles were found on the path. The path's largest rise is from the adsorbed complex to the products apart.", "values": [{"quantity": "barrier", "definition": "The energy of saddle 2 less that of the adsorbed complex. It's the path's largest rise from a minimum to a later saddle. The path itself starts 0.15 eV above the latter, and no barrier between those two was calculated. In HSE06-D3(BJ), rev-vdW-DF2, RPBE and ωB97M-V on a cluster, another of the path's saddles or minima gives a larger value, which is the one given.", "eV": {"r²SCAN+rVV10": 0.55, "HSE06-D3(BJ)": 0.58, "rev-vdW-DF2": 0.52, "RPBE": 0.48, "ωB97M-V on a cluster": 0.72}, "agreement": "The slab's 3 methods with dispersion span 0.06 eV, or 11% of r²SCAN+rVV10's value.", "zero_point_term_to_add_eV": {"r²SCAN+rVV10": -0.1}}, {"quantity": "saddle's energy from the gas", "definition": "The energy of saddle 2 less that of the reactants apart. It's negative where the saddle lies below the gas's level. In HSE06-D3(BJ), RPBE and ωB97M-V on a cluster, another of the path's saddles or minima gives a larger value, which is the one given.", "eV": {"r²SCAN+rVV10": -0.52, "HSE06-D3(BJ)": -0.38, "rev-vdW-DF2": -0.52, "RPBE": -0.12, "ωB97M-V on a cluster": -0.29}, "agreement": "The slab's 3 methods with dispersion agree on the sign, and span 0.14 eV, or 27% of r²SCAN+rVV10's value. RPBE, without dispersion, has the same sign as r²SCAN+rVV10.", "zero_point_term_to_add_eV": {"r²SCAN+rVV10": 0.0}}, {"quantity": "reverse barrier", "definition": "The energy of saddle 1 less that of intermediate 1. It's the largest such rise on the way back from the path's end.", "eV": {"r²SCAN+rVV10": 0.53, "HSE06-D3(BJ)": 0.57, "rev-vdW-DF2": 0.52, "RPBE": 0.68, "ωB97M-V on a cluster": 0.74}, "agreement": "The slab's 3 methods with dispersion span 0.05 eV, or 9% of r²SCAN+rVV10's value.", "zero_point_term_to_add_eV": {"r²SCAN+rVV10": -0.15}}, {"quantity": "largest rise", "definition": "Each method's own largest rise from one state to a later one, between the reactants and the products, among the states that it calculated. In r²SCAN+rVV10 it's from the adsorbed complex to the products apart.", "eV": {"r²SCAN+rVV10": 1.05, "HSE06-D3(BJ)": 1.02, "rev-vdW-DF2": 0.92, "RPBE": 0.48, "ωB97M-V on a cluster": 1.0}, "agreement": "The slab's 3 methods with dispersion span 0.13 eV, or 12% of r²SCAN+rVV10's value."}, {"quantity": "adsorption energy", "definition": "The energy of the adsorbed complex less that of the reactants apart. It's negative where the gas binds, before it reacts. Only places near the reacting sites were searched.", "eV": {"r²SCAN+rVV10": -1.07, "HSE06-D3(BJ)": -0.95, "rev-vdW-DF2": -0.96, "RPBE": -0.44, "ωB97M-V on a cluster": -1.01}, "agreement": "The slab's 3 methods with dispersion agree on the sign, and span 0.12 eV, or 11% of r²SCAN+rVV10's value. RPBE, without dispersion, has the same sign as r²SCAN+rVV10.", "zero_point_term_to_add_eV": {"r²SCAN+rVV10": 0.11}}, {"quantity": "reaction energy", "definition": "The energy of the products apart less that of the reactants apart. It's negative where the step releases energy. The surface after was relaxed from this path's end, and may not be in its lowest form.", "eV": {"r²SCAN+rVV10": -0.02, "HSE06-D3(BJ)": 0.07, "rev-vdW-DF2": -0.12, "RPBE": -0.45, "ωB97M-V on a cluster": -0.03}, "agreement": "The slab's 3 methods with dispersion disagree on the sign, and span 0.19 eV."}, {"quantity": "reaction energy before anything leaves", "definition": "The energy of the path's end less that of the reactants apart.", "eV": {"r²SCAN+rVV10": -0.89, "HSE06-D3(BJ)": -0.78, "rev-vdW-DF2": -0.88, "RPBE": -0.53, "ωB97M-V on a cluster": -0.86}, "agreement": "The slab's 3 methods with dispersion agree on the sign, and span 0.11 eV, or 12% of r²SCAN+rVV10's value. RPBE, without dispersion, has the same sign as r²SCAN+rVV10.", "zero_point_term_to_add_eV": {"r²SCAN+rVV10": 0.09}}, {"quantity": "desorption energy of what leaves", "definition": "The energy of the products apart less that of the path's end. It includes the surface's relaxation afterwards, and no barrier to it was searched for.", "eV": {"r²SCAN+rVV10": 0.87, "HSE06-D3(BJ)": 0.84, "rev-vdW-DF2": 0.76, "RPBE": 0.08, "ωB97M-V on a cluster": 0.83}, "agreement": "The slab's 3 methods with dispersion agree on the sign, and span 0.11 eV, or 13% of r²SCAN+rVV10's value. RPBE, without dispersion, has the same sign as r²SCAN+rVV10."}], "rate_constants": {"about": "log₁₀ of rates in s⁻¹ over one saddle at one site, by harmonic transition-state theory. Each takes its method's energies, and r²SCAN+rVV10's quantum vibrations of the atoms that the zero-point terms cover, with those under 50 cm⁻¹ raised to that. The spread is that of the methods with dispersion. It isn't the whole error, since tunnelling, other paths, anharmonic motion and the other atoms' entropy are left out. None is given where a barrier is too low for the theory, or from a molecule that the method binds by under 3kT. They haven't been checked against measurements, and aren't rates of growth or etching.", "tables": [{"of": "From the gas over saddle 2. It's for a free site and an ideal gas at 1 Torr, and holds while adsorbed molecules mostly desorb again. None is given where they would mostly fill the site. In RPBE and ωB97M-V on a cluster another saddle or minimum gives a larger rise, so there the step is probably slower. The products lie above this saddle, so the whole step can be far slower.", "rates": [{"celsius": 400, "log10_per_second": {"r²SCAN+rVV10": null, "HSE06-D3(BJ)": null, "rev-vdW-DF2": null, "RPBE": 4.5, "ωB97M-V on a cluster": 5.0}}]}, {"of": "From the adsorbed complex over saddle 2. The molecule can desorb instead, so this doesn't rank gases by how readily they react. In rev-vdW-DF2, RPBE and ωB97M-V on a cluster another saddle or minimum gives a larger rise, so there the step is probably slower. The products lie above this saddle, so the whole step can be far slower.", "rates": [{"celsius": 100, "log10_per_second": {"r²SCAN+rVV10": 6.4, "HSE06-D3(BJ)": 6.5, "rev-vdW-DF2": 7.9, "RPBE": null, "ωB97M-V on a cluster": 5.4}, "spread_in_decades": 2.5}, {"celsius": 200, "log10_per_second": {"r²SCAN+rVV10": 7.6, "HSE06-D3(BJ)": 7.7, "rev-vdW-DF2": 8.8, "RPBE": null, "ωB97M-V on a cluster": 6.9}, "spread_in_decades": 1.9}, {"celsius": 300, "log10_per_second": {"r²SCAN+rVV10": 8.5, "HSE06-D3(BJ)": 8.5, "rev-vdW-DF2": 9.5, "RPBE": null, "ωB97M-V on a cluster": 7.9}, "spread_in_decades": 1.6}, {"celsius": 400, "log10_per_second": {"r²SCAN+rVV10": 9.0, "HSE06-D3(BJ)": 9.1, "rev-vdW-DF2": 9.9, "RPBE": null, "ωB97M-V on a cluster": 8.5}, "spread_in_decades": 1.4}]}, {"of": "Backwards from intermediate 1 over saddle 1. The molecule can desorb instead, so this doesn't rank gases by how readily they react.", "rates": [{"celsius": 100, "log10_per_second": {"r²SCAN+rVV10": 7.2, "HSE06-D3(BJ)": 6.6, "rev-vdW-DF2": 7.3, "RPBE": 5.2, "ωB97M-V on a cluster": 4.3}, "spread_in_decades": 3.0}, {"celsius": 200, "log10_per_second": {"r²SCAN+rVV10": 8.3, "HSE06-D3(BJ)": 7.9, "rev-vdW-DF2": 8.4, "RPBE": 6.7, "ωB97M-V on a cluster": 6.0}, "spread_in_decades": 2.4}, {"celsius": 300, "log10_per_second": {"r²SCAN+rVV10": 9.0, "HSE06-D3(BJ)": 8.7, "rev-vdW-DF2": 9.1, "RPBE": 7.8, "ωB97M-V on a cluster": 7.2}, "spread_in_decades": 1.9}, {"celsius": 400, "log10_per_second": {"r²SCAN+rVV10": 9.6, "HSE06-D3(BJ)": 9.3, "rev-vdW-DF2": 9.7, "RPBE": 8.5, "ωB97M-V on a cluster": 8.0}, "spread_in_decades": 1.7}]}]}, "notes": ["Where two minima follow each other on the path, the saddle between them wasn't located. They can differ in conformation or in bonding.", "A separate search over sites and conformers found no product of this equation alone that lies more than 0.05 eV below this path's.", "This hydroxide can react further. The reaction energy leaves that out.", "HSE06-D3(BJ)'s exact exchange is on VASP's coarser grid (PRECFOCK = Fast). "], "states": {"about": "All of these are r²SCAN+rVV10's, unless a key names another method. An atom's number is its place in the cell, and a bonded neighbour is any atom within about 1.3 times the sum of the covalent radii, which at a saddle can be a mere contact. Energies count from the surface before the step, with any arriving gas far away. An imaginary wavenumber is from DFT's curvature along a direction that the optimiser's model gave, so its size is roughly a lower limit. Stiff vibrations are the harmonic ones above 1300 cm⁻¹, of the atoms around the reacting bonds alone. A slab's gap and edges are those of the whole thin slab at its k-points, surface states and underside included, so they aren't the material's own. Where a molecule has no bound empty level, its LUMO is a state of its box. The dipole is the whole cell's, and is positive where its positive end is on top. Bader's charges are from VASP's smooth valence density, in basins that critic2 found, and in tests lay up to 0.23 e from those of our DFT code (about 6% of Si's, and 10% of H's). Bader's charges are left out where their basins were doubtful, and on a slab with covalent bonds between like atoms, where their signs can mislead. Hirshfeld's are on another scale, and are usually several times smaller. ", "in_order": [{"state": "the surface before the step", "is": "a minimum", "lengths_Å": {"H108–C113": 4.26, "O104–H108": 0.97, "Mg112–C113": 2.31, "Mg112–C114": 2.33, "Mg112–C117": 2.31, "Mg112–C118": 2.31, "Mg112–C119": 2.32}, "bonded_neighbours_Å": {"O104": "H108 0.97, Si81 1.67, Mg112 2.09", "H108": "O104 0.97", "Mg112": "O98 1.90, O104 2.09, C117 2.31, C113 2.31, C118 2.31, C119 2.32, C114 2.33", "C113": "H120 1.08, C114 1.42, C119 1.42, Mg112 2.31", "C114": "C113 1.42, C117 1.42, C115 1.50, Mg112 2.33", "C117": "H126 1.08, C114 1.42, C118 1.42, Mg112 2.31", "C118": "H127 1.08, C119 1.42, C117 1.42, Mg112 2.31", "C119": "H128 1.08, C118 1.42, C113 1.42, Mg112 2.32"}, "hirshfeld_charges_e": {"O104": -0.23, "H108": 0.19, "Mg112": 0.51, "C113": -0.1, "C114": -0.03, "C117": -0.1, "C118": -0.1, "C119": -0.1}, "gap_eV": {"r²SCAN+rVV10": 3.81, "HSE06-D3(BJ)": 4.43}, "band_edges_from_the_vacuum_eV": {"r²SCAN+rVV10": {"highest_filled": -5.55, "lowest_empty": -1.74}, "HSE06-D3(BJ)": {"highest_filled": -5.99, "lowest_empty": -1.56}}, "dipole_e_Å": -0.13}, {"state": "the arriving gas", "is": "a molecule of H₂O", "lengths_Å": {"O129–H130": 0.96}, "stiff_vibrations_per_cm": [1629, 3778, 3882], "bonded_neighbours_Å": {"O129": "H130 0.96, H131 0.96", "H130": "O129 0.96"}, "bader_charges_e": {"O129": -1.25, "H130": 0.62}, "hirshfeld_charges_e": {"O129": -0.31, "H130": 0.15}, "homo_lumo_gap_eV": {"r²SCAN+rVV10": 7.19, "HSE06-D3(BJ)": 7.95}}, {"state": "the adsorbed complex", "is": "a minimum off the path, the lowest that was found with the gas whole, which may lie at another site", "energy_eV": -1.07, "lengths_Å": {"O129–H130": 0.99, "O129–Mg112": 2.05, "H130–O105": 1.72}, "bonded_neighbours_Å": {"O105": "H109 0.99, Si82 1.64", "Mg112": "O98 1.94, O129 2.05, O104 2.16, C117 2.36, C118 2.37, C119 2.38, C113 2.38, C114 2.40", "O129": "H131 0.96, H130 0.99, Mg112 2.05", "H130": "O129 0.99"}, "hirshfeld_charges_e": {"O105": -0.27, "Mg112": 0.43, "O129": -0.22, "H130": 0.13}, "gap_eV": {"r²SCAN+rVV10": 3.51, "HSE06-D3(BJ)": 4.09}, "dipole_e_Å": 0.07}, {"state": "the path's start", "is": "a minimum", "energy_eV": -0.92, "lengths_Å": {"Mg112–O129": 2.06, "H130–O104": 3.59, "H108–C113": 2.72, "O129–H130": 0.96, "O104–H108": 0.97, "Mg112–C113": 2.39, "Mg112–C114": 2.4, "Mg112–C117": 2.37, "Mg112–C118": 2.37, "Mg112–C119": 2.37}}, {"state": "saddle 1", "is": "a saddle", "energy_eV": -0.53, "lengths_Å": {"Mg112–O129": 2.02, "H130–O104": 3.34, "H108–C113": 1.41, "O129–H130": 0.96, "O104–H108": 1.23, "Mg112–C113": 3.08, "Mg112–C114": 3.25, "Mg112–C117": 2.8, "Mg112–C118": 2.33, "Mg112–C119": 2.58}, "angles_deg": {"H130–O129–Mg112": 119, "C113–Mg112–O129": 114, "C114–Mg112–O129": 88, "C117–Mg112–O129": 76, "C118–Mg112–O129": 98, "C119–Mg112–O129": 126, "O129–H130–O104": 71, "H108–O104–H130": 97, "O104–H108–C113": 161, "Mg112–C113–H108": 48}, "imaginary_wavenumber_per_cm": 968, "bonded_neighbours_Å": {"O104": "H108 1.23, Si81 1.60, Mg112 1.96", "H108": "O104 1.23", "Mg112": "O98 1.91, O104 1.96, O129 2.02, C118 2.33, C119 2.58", "C113": "H120 1.09, C119 1.44, C114 1.44", "C114": "C117 1.38, C113 1.44, C115 1.50", "C117": "H126 1.08, C114 1.38, C118 1.44", "C118": "H127 1.09, C119 1.40, C117 1.44, Mg112 2.33", "C119": "H128 1.08, C118 1.40, C113 1.44, Mg112 2.58", "O129": "H130 0.96, H131 0.98, Mg112 2.02", "H130": "O129 0.96"}, "hirshfeld_charges_e": {"O104": -0.31, "H108": 0.09, "Mg112": 0.5, "C113": -0.1, "C114": 0.0, "C117": -0.09, "C118": -0.1, "C119": -0.06, "O129": -0.22, "H130": 0.19}, "gap_eV": {"r²SCAN+rVV10": 4.1, "HSE06-D3(BJ)": 4.64}, "dipole_e_Å": 0.29}, {"state": "intermediate 1", "is": "a minimum", "energy_eV": -1.06, "lengths_Å": {"Mg112–O129": 2.04, "H130–O104": 2.85, "H108–C113": 1.1, "O129–H130": 0.96, "O104–H108": 2.34, "Mg112–C113": 3.13, "Mg112–C114": 3.38, "Mg112–C117": 3.03, "Mg112–C118": 2.47, "Mg112–C119": 2.51}, "bonded_neighbours_Å": {"O104": "Si81 1.58, Mg112 1.88", "H108": "C113 1.10", "Mg112": "O104 1.88, O98 1.91, O129 2.04, C118 2.47, C119 2.51", "C113": "H120 1.10, H108 1.10, C119 1.49, C114 1.49", "C114": "C117 1.36, C115 1.49, C113 1.49", "C117": "H126 1.08, C114 1.36, C118 1.46", "C118": "H127 1.09, C119 1.36, C117 1.46, Mg112 2.47", "C119": "H128 1.08, C118 1.36, C113 1.49, Mg112 2.51", "O129": "H130 0.96, H131 0.99, Mg112 2.04", "H130": "O129 0.96"}, "hirshfeld_charges_e": {"O104": -0.42, "H108": 0.06, "Mg112": 0.48, "C113": -0.07, "C114": 0.03, "C117": -0.06, "C118": -0.04, "C119": -0.03, "O129": -0.22, "H130": 0.19}, "gap_eV": {"r²SCAN+rVV10": 3.91, "HSE06-D3(BJ)": 4.76}, "dipole_e_Å": 0.75}, {"state": "intermediate 2", "is": "a minimum", "energy_eV": -0.72, "lengths_Å": {"Mg112–O129": 2.11, "H130–O104": 1.94, "H108–C113": 1.1, "O129–H130": 0.99, "O104–H108": 2.35, "Mg112–C113": 3.12, "Mg112–C114": 3.46, "Mg112–C117": 3.16, "Mg112–C118": 2.52, "Mg112–C119": 2.47}}, {"state": "saddle 2", "is": "a saddle", "energy_eV": -0.52, "lengths_Å": {"Mg112–O129": 1.98, "H130–O104": 1.18, "H108–C113": 1.1, "O129–H130": 1.29, "O104–H108": 2.47, "Mg112–C113": 3.19, "Mg112–C114": 3.45, "Mg112–C117": 3.07, "Mg112–C118": 2.44, "Mg112–C119": 2.5}, "angles_deg": {"H130–O129–Mg112": 70, "C113–Mg112–O129": 108, "C114–Mg112–O129": 85, "C117–Mg112–O129": 81, "C118–Mg112–O129": 105, "C119–Mg112–O129": 127, "O129–H130–O104": 148, "H108–O104–H130": 121, "O104–H108–C113": 118, "Mg112–C113–H108": 77}, "imaginary_wavenumber_per_cm": 615, "bonded_neighbours_Å": {"O104": "H130 1.18, Si81 1.63, Mg112 2.02", "H108": "C113 1.10", "Mg112": "O98 1.84, O129 1.98, O104 2.02, H130 1.95, C118 2.44, C119 2.50", "C113": "H108 1.10, H120 1.10, C119 1.49, C114 1.50", "C114": "C117 1.36, C115 1.49, C113 1.50", "C117": "H126 1.08, C114 1.36, C118 1.46", "C118": "H127 1.09, C119 1.36, C117 1.46, Mg112 2.44", "C119": "H128 1.08, C118 1.36, C113 1.49, Mg112 2.50", "O129": "H131 0.96, Mg112 1.98", "H130": "O104 1.18, Mg112 1.95"}, "hirshfeld_charges_e": {"O104": -0.3, "H108": 0.06, "Mg112": 0.52, "C113": -0.06, "C114": 0.03, "C117": -0.06, "C118": -0.04, "C119": -0.02, "O129": -0.29, "H130": 0.1}, "gap_eV": {"r²SCAN+rVV10": 3.85, "HSE06-D3(BJ)": 4.71}, "dipole_e_Å": 1.0}, {"state": "the path's end", "is": "a minimum", "energy_eV": -0.89, "lengths_Å": {"Mg112–O129": 1.88, "H130–O104": 0.97, "H108–C113": 1.1, "O129–H130": 3.77, "O104–H108": 2.78, "Mg112–C113": 3.33, "Mg112–C114": 3.62, "Mg112–C117": 3.22, "Mg112–C118": 2.55, "Mg112–C119": 2.6}, "bonded_neighbours_Å": {"O104": "H130 0.97, Si81 1.67, Mg112 2.06", "H108": "C113 1.10", "Mg112": "O98 1.86, O129 1.88, O104 2.06, C118 2.55, C119 2.60", "C113": "H108 1.10, H120 1.10, C119 1.49, C114 1.50", "C114": "C117 1.35, C115 1.49, C113 1.50", "C117": "H126 1.08, C114 1.35, C118 1.46", "C118": "H127 1.08, C119 1.36, C117 1.46, Mg112 2.55", "C119": "H128 1.08, C118 1.36, C113 1.49, Mg112 2.60", "O129": "H131 0.96, Mg112 1.88", "H130": "O104 0.97"}, "hirshfeld_charges_e": {"O104": -0.23, "H108": 0.05, "Mg112": 0.5, "C113": -0.07, "C114": 0.02, "C117": -0.06, "C118": -0.03, "C119": -0.03, "O129": -0.37, "H130": 0.15}, "gap_eV": {"r²SCAN+rVV10": 4.03, "HSE06-D3(BJ)": 4.9}, "dipole_e_Å": 0.65}, {"state": "the surface after the step", "is": "a minimum", "lengths_Å": {"Mg112–O129": 1.85, "H130–O104": 0.97, "O129–H130": 4.13}, "stiff_vibrations_per_cm": [3674, 3916], "bonded_neighbours_Å": {"O104": "H130 0.97, Si81 1.67, Mg112 2.08", "Mg112": "O129 1.85, O98 1.85, O104 2.08, O78 2.28", "O129": "H131 0.95, Mg112 1.85", "H130": "O104 0.97"}, "bader_charges_e": {"O104": -1.51, "Mg112": 1.69, "O129": -1.41, "H130": 0.71}, "hirshfeld_charges_e": {"O104": -0.24, "Mg112": 0.57, "O129": -0.38, "H130": 0.18}, "gap_eV": {"r²SCAN+rVV10": 5.64, "HSE06-D3(BJ)": 6.69}, "band_edges_from_the_vacuum_eV": {"r²SCAN+rVV10": {"highest_filled": -7.22, "lowest_empty": -1.59}, "HSE06-D3(BJ)": {"highest_filled": -8.15, "lowest_empty": -1.46}}, "dipole_e_Å": -0.01, "other_bonds_since_the_reactants": "O78–Mg112 formed"}, {"state": "the leaving gas", "is": "a molecule of C₇H₁₀", "lengths_Å": {"H108–C113": 1.1}, "bonded_neighbours_Å": {"H108": "C113 1.10", "C113": "H120 1.10, H108 1.10, C119 1.50, C114 1.50", "C114": "C117 1.35, C115 1.49, C113 1.50", "C117": "H126 1.08, C114 1.35, C118 1.46", "C118": "H127 1.08, C119 1.35, C117 1.46", "C119": "H128 1.08, C118 1.35, C113 1.50"}, "hirshfeld_charges_e": {"H108": 0.05, "C113": -0.07, "C114": 0.0, "C117": -0.07, "C118": -0.06, "C119": -0.06}, "homo_lumo_gap_eV": {"r²SCAN+rVV10": 3.96, "HSE06-D3(BJ)": 4.77}}]}, "structures": {"about": "Positions in Å of the reacting groups and the atoms that hold them, with the vacuum along +z. The slab is periodic in its plane, so two bonded atoms may be printed a cell apart. The minima and saddles are r²SCAN+rVV10's.", "the path's start": "Si81 4.96 12.25 12.69; O98 1.44 11.64 13.73; O104 4.59 11.46 14.10; H108 5.01 10.60 14.23; Mg112 2.73 11.41 15.17; C113 3.83 9.80 16.55; C114 3.42 10.86 17.40; C115 4.30 11.74 18.25; C116 5.64 12.10 17.60; C117 2.00 10.90 17.37; C118 1.54 9.87 16.51; C119 2.67 9.19 16.00; H120 4.85 9.48 16.38; H121 3.76 12.65 18.52; H122 4.50 11.24 19.21; H123 5.49 12.64 16.65; H124 6.22 11.21 17.38; H125 6.24 12.73 18.26; H126 1.38 11.59 17.93; H127 0.51 9.65 16.27; H128 2.67 8.35 15.32; O129 3.01 13.41 15.58; H130 3.08 13.65 16.51; H131 2.39 14.04 15.14", "saddle 1": "Si81 5.00 12.33 12.78; O98 1.45 11.52 13.84; O104 4.66 11.70 14.22; H108 5.18 10.96 15.04; Mg112 2.90 11.62 15.08; C113 5.37 10.16 16.19; C114 5.41 11.27 17.12; C115 6.63 12.08 17.43; C116 7.36 12.59 16.19; C117 4.13 11.47 17.59; C118 3.26 10.45 17.05; C119 4.04 9.62 16.24; H120 6.25 9.59 15.90; H121 6.34 12.92 18.07; H122 7.32 11.47 18.02; H123 6.72 13.24 15.58; H124 7.68 11.77 15.55; H125 8.25 13.16 16.46; H126 3.82 12.25 18.28; H127 2.23 10.29 17.32; H128 3.71 8.74 15.70; O129 2.60 13.45 15.87; H130 3.31 13.86 16.38; H131 2.16 14.13 15.32", "saddle 2": "Si81 5.06 12.40 12.80; O98 1.40 11.13 13.91; O104 4.70 11.94 14.32; H108 5.56 9.96 15.52; Mg112 2.85 11.46 14.99; C113 5.05 9.67 16.44; C114 5.12 10.73 17.49; C115 6.39 11.35 17.95; C116 7.14 12.07 16.83; C117 3.85 11.04 17.86; C118 2.91 10.23 17.10; C119 3.59 9.43 16.24; H120 5.55 8.74 16.76; H121 6.17 12.05 18.77; H122 7.04 10.57 18.37; H123 6.53 12.86 16.39; H124 7.42 11.38 16.02; H125 8.06 12.52 17.21; H126 3.57 11.78 18.60; H127 1.83 10.24 17.23; H128 3.19 8.67 15.57; O129 3.19 13.34 15.49; H130 4.22 12.85 14.90; H131 3.40 13.73 16.34", "the path's end": "Si81 5.03 12.40 12.70; O98 1.50 11.25 13.89; O104 4.71 11.80 14.22; H108 4.63 9.33 15.51; Mg112 2.80 12.07 14.93; C113 4.36 9.60 16.54; C114 5.25 10.63 17.18; C115 6.74 10.55 17.21; C116 7.39 11.01 15.90; C117 4.46 11.63 17.65; C118 3.06 11.33 17.36; C119 2.98 10.16 16.68; H120 4.44 8.65 17.09; H121 7.12 11.16 18.03; H122 7.04 9.52 17.41; H123 7.19 12.07 15.71; H124 7.03 10.41 15.05; H125 8.47 10.88 15.92; H126 4.80 12.52 18.17; H127 2.23 11.96 17.66; H128 2.08 9.65 16.36; O129 2.55 13.80 15.61; H130 5.46 11.55 14.77; H131 3.21 14.44 15.90"}, "run_times": ["search for the lowest product with the learned potential PET-MAD and D3(BJ), 2 runs (131 to 145 atoms): 791 to 906 s each on 16 vCPUs (AMD EPYC).", "first guesses at the step's saddles with the learned potential PET-MAD and D3(BJ), 2 runs (131 to 145 atoms): 580 to 831 s each on 16 vCPUs (AMD EPYC).", "relaxations with a learned potential, and not DFT, 3 runs (114 to 131 atoms): 50 to 75 s each on one shared H100.", "checks of the proposed structures with the learned potential PET-MAD and D3(BJ), 3 runs (131 to 145 atoms): 83 to 362 s each on 8 vCPUs (AMD EPYC, Intel Xeon).", "search for the step's paths with the learned potential PET-MAD and D3(BJ) (131 atoms): 7,757 s on 16 vCPUs (AMD EPYC).", "searches for saddles and their ends with a learned potential, and not DFT, 3 runs (131 atoms): 15 to 492 s each on one shared H100.", "single points of a molecule or a capped cluster in HSE06-D3(BJ), ωB97M-V, r²SCAN+rVV10, in a triple-zeta basis, in PySCF, 6 runs (29 to 32 atoms): 249 to 310 s each on 16 vCPUs (AMD EPYC, Intel Xeon).", "single points of a molecule or a capped cluster in HSE06-D3(BJ), ωB97M-V, r²SCAN+rVV10, in a triple-zeta basis, in PySCF, 3 runs (3 to 17 atoms): 15 to 85 s each on 8 vCPUs (AMD EPYC, Intel Xeon)."]}